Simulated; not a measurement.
{"formula": "ScCu9In2", "space_group": "R-3m", "property": "plasma frequency and Fermi velocity", "method": {"name": "r²SCAN", "program": "The DFT code and BoltzTraP2 26.3.1", "known_error": "In our tests on 28 metals, its plasma frequencies missed the measured ones by 13% in the median and were mostly too high, most of all in the magnets Fe and FeSn, at 1.7 and 2.6 times the measured."}, "notes": ["BoltzTraP2 interpolated the bands from 968 irreducible k-points. The sums over the Fermi surface are at 300 K, without spin–orbit coupling. The plasma frequency is Drude's, unscreened. All electrons are taken to have one mean free path λ, which isn't calculated. Correlations that make electrons heavier are left out."], "values": {"plasma_frequency_eV": 4.96, "rms_fermi_velocity_1e5_m_per_s": 5.4, "resistivity_times_mean_free_path_1e-16_ohm_m2": 11.9, "lowest_plasma_frequency_eV": 4.7, "highest_plasma_frequency_eV": 5.44, "resistivity_times_mean_free_path_along_best_axis_1e-16_ohm_m2": 9.93, "resistivity_times_mean_free_path_along_worst_axis_1e-16_ohm_m2": 13.2}, "structure": {"cell": {"a": 4.939, "c": 23.996}, "sites": [["Sc", "3a", 0, 0, 0], ["Cu", "3b", 0, 0, 0.5], ["Cu", "6c", 0, 0, 0.3336], ["Cu", "18h", 0.1653, 0.8347, 0.2502], ["In", "6c", 0, 0, 0.1392]], "relaxed_in": "r²SCAN", "starting_structure": "a calculated one from the Alexandria database"}, "ground_state": {"method": "r²SCAN", "program": "dft", "energy_above_hull_meV_per_atom": 56, "magnetic_order": "none"}, "notes_on_the_results": {"notes": ["The plasma frequency is 4.70 eV in the ab plane and 5.44 along c, with a root mean square of 4.96. On their own k-mesh, these sums have 0.45 states per eV and atom at the Fermi level.", "The resistivity times λ is 13.2 × 10⁻¹⁶ Ω m² in the ab plane and 9.93 along c, with a harmonic mean of 11.9."]}, "run_times": {"this_property": ["r²SCAN single point with band energies (12 atoms, 256 k-points, bands at 58 k-points): 18 s on 4 vCPUs (AMD EPYC).", "r²SCAN single point with band energies, 7 runs (12 atoms, 256 k-points): from 12 s (bands at 132 k-points) to 24 s (bands at 484 k-points) on 16 vCPUs (AMD EPYC), summing to 2.1 min.", "BoltzTraP2, band interpolation and Boltzmann transport, 4 runs (12 atoms, 8 bands): from 6 s (58 irreducible k-points) to 11 s (968 irreducible k-points) on 4 vCPUs (Intel Xeon), summing to 34 s.", "Together these used 37 vCPU-minutes."]}}